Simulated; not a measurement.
{"formula": "LuC2", "space_group": "I4/mmm", "property": "relaxed structure and ground state", "method": {"name": "LDA", "program": "dft", "in_general": "The crystal is relaxed with density functional theory in a plane-wave PAW code, using LDA, the local density approximation, with spin. DFT starts from a learned potential's guess (PET-MAD or PET-OMat) where that lies near the starting structure, and from the starting structure too where the guess goes far. A few collinear magnetic orders are tried wherever a moment survives, and the relaxation keeps the starting symmetry unless such an order lowers it. All this is at 0 K, for perfectly ordered crystals, without zero-point energy, spin–orbit coupling, a Hubbard U or long-range dispersion forces.", "caveats": ["Its PAW files were made for PBE, and in tests two programs' LDA formation energies typically differed by 0.01 eV per atom, and by 0.02 in oxides."]}, "structure": {"cell": {"a": 3.47, "c": 5.948}, "sites": [["Lu", "2a", 0, 0, 0], ["C", "4e", 0, 0, 0.391]], "relaxed_in": "LDA", "starting_structure": "a calculated one from the Materials Project", "before_relaxation": {"space_group": "I4/mmm", "cell": {"a": 3.566, "c": 6.058}, "sites": [["Lu", "2a", 0, 0, 0], ["C", "4e", 0, 0, 0.3921]]}}, "values": {"volume_Å3_per_atom": 11.94, "density_g_per_cm3": 9.23, "formation_energy_eV_per_atom": -0.183, "band_gap_eV": 0.0, "magnetic_order": "none"}, "notes_on_the_results": {"notes": ["Relaxed LuC₂: space group I4/mmm, 3 atoms in the primitive cell, 11.94 Å³ per atom, 9.23 g/cm³", "Neighbours: Lu has 10 C (2 at 2.33 and 8 at 2.54 Å) and 4 Lu at 3.47 Å. C has 1 C at 1.30 Å and 5 Lu (1 at 2.33 and 4 at 2.54 Å).", "Formation energy: −0.183 eV per atom, from hcp Lu (space group P6_3/mmc) and graphite (space group P6_3/mmc).", "Magnetism: no moments. No lower state came from starting with parallel spins.", "Band gap (LDA): none, so it is a metal. The density of states at the Fermi level, averaged over about 0.1 eV, is 0.22 per eV per atom."]}, "run_times": {"this_calculation": ["LDA single point, 4 runs (3 atoms): from 4 s (245 k-points, spin-polarised) to 6 s (800 k-points, spin-polarised, light settings) on 4 vCPUs (AMD EPYC), summing to 19 s.", "LDA relaxation, 2 runs (3 atoms, 6 steps): 9 s (1,024 k-points) and 24 s (19×19×19 k-mesh) on 4 vCPUs (AMD EPYC).", "LDA single point with band energies (3 atoms, 11×11×11 k-mesh, bands at 569 k-points): 8 s on 4 vCPUs (AMD EPYC).", "Together these used 4.0 vCPU-minutes."]}}